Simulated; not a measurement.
{"formula": "BPO4", "space_group": "I-4", "property": "the band gap in the modified Becke–Johnson potential, a semilocal stand-in for a hybrid", "method": {"name": "the mBJ potential, starting from the crystal as relaxed in r²SCAN", "program": "VASP 6.6.1", "run_in": "mBJ", "in_general": "Tran and Blaha's potential (2009) is made for gaps. It is self-consistent on the ground state's structure and magnetic order, without spin–orbit coupling. In our tests against measured gaps, it erred by 0.2 eV without bias for 29 common s–p semiconductors, where r²SCAN was 0.55 too low. mBJ averaged 0.7 too low for wide-gap insulators, 0.4 for empty d shells and 1.3 for copper(I). Open d shells can be far off. VASP gives the potential and its levels, and our own scripts find the band edges.", "caveats": ["The authors of mBJ fitted its two parameters to the measured band gaps of 23 solids, and this crystal may have been among them."]}, "values": {"band_gap_in_mBJ_in_eV": 10.44, "excess_of_the_least_direct_gap_over_the_band_gap_in_mBJ_in_eV": 0.1}, "structure": {"cell": {"a": 4.352, "c": 6.659}, "sites": [["B", "2a", 0, 0, 0], ["P", "2c", 0, 0.5, 0.25], ["O", "8g", 0.1387, 0.2414, 0.1231]], "relaxed_in": "r²SCAN", "starting_structure": "a measured one from the Crystallography Open Database"}, "notes_on_the_results": {"notes": ["Band gap in mBJ, by VASP, on the structure that r²SCAN gave: 10.44 eV, indirect, from the zone-boundary point k = (0, 0, 1) to Γ. The least direct gap is 10.54 eV, at Γ. Here k is in the reciprocal axes of the conventional cell.", "The potential's strength c, which follows from the cell's mean of |∇ρ|/ρ, is 1.48. Becke and Johnson's own potential has c = 1.", "Band gap in r²SCAN itself, by our DFT code in the ground state: 8.26 eV, indirect, from the zone-boundary point k = (0, 0, 1) to Γ."]}, "run_times": {"this_calculation": ["VASP, mBJ ground state and band-edge search (6 atoms, 144 k-points): 42 s on 16 vCPUs (AMD EPYC)."]}}